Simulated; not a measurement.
{"formula": "SrGeF6", "space_group": "R-3", "property": "electronic permittivity and Born charges", "method": {"name": "HSE06 perturbation theory, with the ions held, on the structure from r²SCAN", "program": "dft", "known_error": "In our tests of HSE06 on 19 crystals without moments, the electronic permittivity was typically 2% from the measured one, and at worst 35% too low."}, "notes": ["The indices and the reflectance, at normal incidence, hold well below the gap and above the vibrations, and the polarisability is by Clausius and Mossotti's relation. A single permittivity is a mean over directions, and the single index and the reflectance follow from the mean electronic permittivity. The principal indices are listed lowest first, and the birefringence is their spread.", "Tensors have x along a and y in the plane of a and b, and a Born tensor is that of the atom at its site's listed position, with a row for each direction of the field.", "The structure's stability wasn't tested in HSE06.", "The remaining notes are on the crystal's structure and ground state.", "The gap of a halide in r²SCAN is typically 25 to 35% too narrow, by our tests."], "structure": {"cell": {"a": 5.307, "c": 14.743}, "sites": [["Sr", "3a", 0, 0, 0], ["Ge", "3b", 0, 0, 0.5], ["F", "18f", -0.0139, 0.2689, 0.571]], "relaxed_in": "r²SCAN", "starting_structure": "a calculated one, made by putting other elements into a structure from the Materials Project or the Crystallography Open Database and relaxing it with the learned potential PET-OMat"}, "values": {"electronic_permittivity": 1.95, "refractive_index": 1.4, "principal_refractive_indices": [1.392, 1.392, 1.4], "birefringence": 0.008, "reflectance_below_the_gap": 0.027, "electronic_polarisability_Å3_per_formula_unit": 6.86, "electronic_permittivity_tensor": [[1.94, 0, 0], [0, 1.94, 0], [0, 0, 1.96]], "born_charges_e": [{"site": "Sr", "mean": 2.47, "tensor": [[2.44, -0.14, 0], [0.14, 2.44, 0], [0, 0, 2.54]]}, {"site": "Ge", "mean": 3.6, "tensor": [[3.56, 0.21, 0], [-0.21, 3.56, 0], [0, 0, 3.68]]}, {"site": "F", "mean": -1.01, "tensor": [[-0.79, 0.09, 0.1], [0.11, -1.21, -0.43], [0.09, -0.42, -1.04]]}]}, "ground_state": {"method": "r²SCAN", "program": "dft", "energy_above_hull_meV_per_atom": 23, "magnetic_order": "none"}, "notes_on_the_results": {"notes": ["The remaining notes are on the crystal's structure and ground state.", "The crystal lies 23 meV per atom above another structure of this formula, one built by analogy with a form of BaGeF₆, in space group R-3m."]}, "run_times": {"this_property": ["HSE06 single point (8 atoms, 25 k-points): 11 s on 16 vCPUs (AMD EPYC).", "HSE06 DFPT permittivity and Born charges with their ground state (8 atoms, 25 k-points, further k-points of its own for the field's response): 16 s on 16 vCPUs (AMD EPYC).", "Together these used 7.2 vCPU-minutes."]}}